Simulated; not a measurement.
{"formula": "RbNaTcBr6", "space_group": "P-31c", "property": "band gap", "method": {"name": "HSE06, without phonons or spin–orbit coupling", "program": "dft", "known_error": "In our one test on a magnet of a 4d or 5d metal HSE06's gap was about 2 eV wider than the measured one, and in 44 magnetic insulators of 3d metals it missed by 0.7 eV on average."}, "notes": ["Whether the gap is direct is judged in the zone of the magnetic cell, which is twice as large as the crystal's primitive cell and folds its bands.", "Excitations within a partly filled d shell can absorb light far below this gap.", "The remaining notes are on the crystal's structure and ground state.", "r²SCAN+rVV10 can choose the wrong magnetic order, or give one to a crystal that really has none."], "structure": {"cell": {"a": 7.196, "c": 13.913}, "sites": [["Rb", "2b", 0, 0, 0], ["Na", "2c", "1/3", "2/3", 0.25], ["Tc", "2d", "2/3", "1/3", 0.25], ["Br", "12i", 0.0409, 0.3913, 0.6439]], "relaxed_in": "r²SCAN+rVV10", "starting_structure": "a calculated one from the Alexandria database"}, "values": {"band_gap_eV": 2.97, "gap_type": "direct", "least_direct_gap_eV": 2.97}, "ground_state": {"method": "r²SCAN+rVV10", "program": "dft", "energy_above_hull_meV_per_atom": 64, "band_gap_eV": 2.02, "magnetic_order": "antiferromagnetic"}, "run_times": {"this_property": ["HSE06 single point with band energies (36 atoms, 4 k-points, bands at 7 k-points, spin-polarised): 4.7 min on 32 vCPUs (Intel Xeon)."]}}